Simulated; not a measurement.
{"formula": "La3YMg4", "space_group": "P4/mmm", "property": "relaxed structure and formation energy", "method": {"name": "r²SCAN", "program": "dft", "known_error": "On alloys and other crystals with few anions or none in our tests, it missed measured formation enthalpies by 0.05 eV per atom and volumes by 1.5% on average. Its competing phases and elements may have used any of our builds. Put on one zero, their energies agreed within 0.13 meV per atom in nine of ten, but about one magnetic run in fifty ended in another state."}, "notes": ["A learned potential took the relaxation's first steps, and DFT finished it. No distortion of lower symmetry was looked for, except any that an order of spins or orbitals brings, so the crystal may be unstable against one.", "The hull is built from a list of measured and predicted phases of these elements, in the same method. Most of those were relaxed by a learned potential and then loosely by DFT, which in a few left the potential's cell as it was.", "In our tests the cohesive energies of 22 transition metals missed by 0.4 eV per atom on average, and a compound carries its elements' errors in proportion.", "The states at the Fermi level are averaged over about 0.1 eV.", "A label such as La1 counts that element's sites, in the structure's order.", "The formation energy is relative to double hcp La, hcp Y (ferromagnetic in r²SCAN, unlike the real metal; the moments lower that metal by about 40 meV per Y atom) and hcp Mg.", "Our list of phases has no other structure of this formula, so none was compared."], "caution": "Some of these results are doubtful; see the notes after them.", "values": {"formation_energy_eV_per_atom": -0.119, "energy_above_hull_meV_per_atom": 4, "cohesive_energy_eV_per_atom": 2.96, "band_gap_eV": 0.0, "states_at_fermi_level_per_eV_per_atom": 0.85, "unenhanced_sommerfeld_coefficient_mJ_per_K2_per_mol_of_atoms": 2.01, "density_g_per_cm3": 4.1, "volume_Å3_per_atom": 30.48, "magnetic_order": "ferrimagnetic", "kind_of_order_is_decided_in_this_method": false, "net_moment_μB_per_formula_unit": 0.08, "dimensions_of_bonding": 3, "is_polar": false, "nearest_neighbours_Å": {"Y–Mg": 3.3, "La–Mg": 3.43}, "neighbours": {"La1": "8 Mg at 3.43 Å and 4 La at 3.91 Å", "La2": "8 Mg at 3.45 Å, 1 Y at 3.87 Å and 4 La at 3.91 Å", "Y": "8 Mg at 3.30 Å and 2 La at 3.87 Å", "Mg1": "8 La (4 at 3.43 and 4 at 3.45 Å)", "Mg2": "4 Y at 3.30 Å, 4 La at 3.45 Å and 1 Mg at 3.61 Å"}, "shortest_distances_of_other_pairs_Å": {"Y–Y": 3.91}, "lowest_mixture_of_other_formulas": [{"formula": "LaMg", "space_group": "Pm-3m", "share_of_atoms": 0.75, "formation_energy_eV_per_atom": -0.125, "structure_is_from": "the Materials Project"}, {"formula": "YMg", "space_group": "Pm-3m", "share_of_atoms": 0.25, "formation_energy_eV_per_atom": -0.112, "structure_is_from": "the Materials Project"}], "energy_above_that_mixture_meV_per_atom": 4}, "structure": {"cell": {"a": 3.913, "c": 15.923}, "sites": [["La", "1a", 0, 0, 0], ["La", "2g", 0, 0, 0.2568], ["Y", "1b", 0, 0, 0.5], ["Mg", "2h", 0.5, 0.5, 0.1277], ["Mg", "2h", 0.5, 0.5, 0.3867]], "relaxed_in": "r²SCAN", "before_relaxation": {"source": "a calculated one from the Alexandria database", "space_group": "P4/mmm", "cell": {"a": 3.913, "c": 15.76}, "sites": [["La", "1a", 0, 0, 0], ["La", "2g", 0, 0, 0.2562], ["Y", "1b", 0, 0, 0.5], ["Mg", "2h", 0.5, 0.5, 0.1278], ["Mg", "2h", 0.5, 0.5, 0.3856]]}}, "notes_on_the_results": {"notes": ["The relaxed crystal is itself among the listed phases, one from Alexandria.", "The magnetic order is undecided, since the lowest states are too close to rank with confidence. DFT often gives a metal weak moments that the real one lacks, so this one's may not be real."]}, "run_times": {"relaxation_and_ground_state": ["The learned potential PET-MAD, first guess at the structure, which DFT may not use (8 atoms): 13 s on 4 vCPUs (AMD EPYC).", "r²SCAN single point, 10 runs (8 atoms): from 10 s (243 k-points, light settings) to 67 s (243 k-points, spin-polarised, light settings) on 4 vCPUs (AMD EPYC), summing to 5.3 min.", "r²SCAN single point, 5 runs (16 atoms, spin-polarised, light settings): from 13 s to 38 s (both of those: 100 k-points) on 16 vCPUs (AMD EPYC), summing to 2.2 min.", "r²SCAN relaxation (8 atoms, 196 k-points, spin-polarised, 5 steps): 20 s on 16 vCPUs (AMD EPYC).", "r²SCAN single point with band energies (8 atoms, 392 k-points, bands at 111 k-points, spin-polarised): 28 s on 16 vCPUs (AMD EPYC).", "Together these used 70 vCPU-minutes."]}}